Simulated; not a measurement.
{"formula": "CaIrCuSi2", "space_group": "I-4m2", "property": "electric field gradients and quadrupole couplings", "method": {"name": "r²SCAN", "program": "dft", "known_error": "These runs use's own PAW data, which differ from the ground state's."}, "notes": ["The gradients are for atoms at rest. Vzz is the tensor's principal value of largest size. A coupling is the size of eQVzz/h, for the isotope's tabulated quadrupole moment Q (Stone, IAEA, INDC(NDS)-0833, 2021).", "Spin–orbit coupling is left out, which can move the gradients at and beside Ir. In our tests it moved some heavy elements' by next to nothing, and Bi's in Bi₂Se₃ by over half."], "caution": "Some of these results are doubtful; see the notes after them.", "values": {"sites": {"Ca": {"Vzz_1e21_V_per_m2": -0.99, "asymmetry": 0.0, "isotope": "43Ca", "quadrupole_coupling_size_MHz": 0.975, "highest_NQR_line_MHz": 0.209}, "Ir": {"Vzz_1e21_V_per_m2": -13.4, "asymmetry": 0.0, "Vzz_axis": "along c", "isotope": "191Ir", "quadrupole_coupling_size_MHz": 264, "highest_NQR_line_MHz": 132}, "Cu": {"Vzz_1e21_V_per_m2": 2.42, "asymmetry": 0.0, "isotope": "63Cu", "quadrupole_coupling_size_MHz": 12.9, "highest_NQR_line_MHz": 6.43}, "Si": {"Vzz_1e21_V_per_m2": -2.27, "asymmetry": 0.01}}}, "structure": {"cell": {"a": 4.058, "c": 9.963}, "sites": [["Ca", "2a", 0, 0, 0], ["Ir", "2c", 0, 0.5, 0.25], ["Cu", "2d", 0, 0.5, 0.75], ["Si", "4e", 0, 0, 0.3765]], "relaxed_in": "r²SCAN", "starting_structure": "a calculated one from the Alexandria database"}, "ground_state": {"method": "r²SCAN", "program": "dft", "energy_above_hull_meV_per_atom": 68, "magnetic_order": "none"}, "notes_on_the_results": {"notes": ["By Löwdin's projections in the DFT code, Ir's d orbitals hold 8.18 electrons, and dxy + dx²−y² − (dxz + dyz)/2 − dz² is −0.12, with z along the axis of Vzz. These counts move charge from anions to cations, so they compare only between sites with like neighbours, and to about 0.03 electron. A positive imbalance makes Vzz more positive, but uneven p orbitals, which aren't counted, often outweigh it.", "The gradient at Ir is less sure than the known error says.", "At Ca, Cu and Si, a coarser mesh of k-points may change the gradient by up to a quarter, or by 0.04 × 10²¹ V/m² where it is small."]}, "run_times": {"this_property": ["r²SCAN single point with electric field gradients (5 atoms, 4,800 k-points): 53 s on 4 vCPUs (Intel Xeon).", "r²SCAN single point with electric field gradients on a coarser k-mesh as a check (5 atoms, 2,304 k-points): 17 s on 4 vCPUs (Intel Xeon).", "r²SCAN single point (5 atoms, 1,125 k-points): 17 s on 4 vCPUs (AMD EPYC).", "Together these used 5.8 vCPU-minutes."]}}